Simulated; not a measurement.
{"formula": "La3Al2", "space_group": "P4/mbm", "property": "optical response and colour of a metal", "method": {"name": "r²SCAN", "program": "dft", "known_error": "In our tests on 21 metals, its reflectance near 633 nm missed the measured one by 4 percentage points in the median, but by 19 to 28 in copper, TiN and AuAl₂, and in an earlier test by 38 in VN."}, "notes": ["The spectrum is that of independent particles, without local fields or spin–orbit coupling. The free electrons' damping isn't calculated, but taken as 0.1 eV. The transitions between bands are smeared by 0.1 eV, and their lifetimes, which would smooth peaks and dips, are left out.", "A reflectance is a flat surface's at normal incidence, and the colour is that of its mirror reflection in daylight. They and ε are means over polarisations. The film is free-standing and has that mean ε, and the sunlight is AM1.5G. The sphere is far smaller than the wavelength, and a value for a range is a mean over photon energy.", "r²SCAN misplaces the f levels of La, so the transitions from or to them are unreliable.", "The lowest plasmon is taken as the first energy at which ε₁ rises through zero with an ε₂ under 2, or under 5 if that zero is sharp. The strongest peak of energy loss can lie far higher. Over 8 eV ε₁ often grazes zero, so the plasmon can be many eV wide, and another zero could have counted. Its energy hasn't been tested against measurement."], "structure": {"cell": {"a": 8.14, "c": 4.762}, "sites": [["La", "2a", 0, 0, 0], ["La", "4h", 0.174, 0.674, 0.5], ["Al", "4g", 0.3856, 0.8856, 0]], "relaxed_in": "r²SCAN", "starting_structure": "a calculated one from the Alexandria database"}, "values": {"unscreened_plasma_energy_of_free_electrons_eV": 2.85, "least_unscreened_plasma_energy_over_polarisations_eV": 2.15, "polarisation_of_plasmon_and_onset": "across c", "lowest_plasmon_eV": 11.58, "interband_onset_eV": null, "reflectance_percent": {"450 nm": 58, "550 nm": 56, "633 nm": 58, "650 nm": 58}, "permittivity_at_633_nm": {"ε1": -5.3, "ε2": 16}, "interband_ε2": {"0.5 eV": 72, "0.75 eV": 65, "1 eV": 47, "1.25 eV": 31, "1.5 eV": 19, "2 eV": 15, "3 eV": 6.5, "5 eV": 5.8}, "plasmonic_quality_−ε1/ε2_at_633_nm": 0.34, "colour_CIELAB": {"L*": 80, "a*": 1, "b*": 0, "C*": 1}, "sunlight_absorbed_by_an_opaque_piece_percent": 38, "daylight_through_a_10_nm_film_percent": 31, "width_of_hyperbolic_range_eV": 0.0, "absorption_of_a_small_sphere_in_water_um2_per_um3": {"400 to 700 nm": 24, "700 to 1350 nm": 5.5}, "mean_interband_ε2_from_800_to_2500_nm": 46}, "ground_state": {"method": "r²SCAN", "program": "dft", "energy_above_hull_meV_per_atom": 75, "magnetic_order": "none"}, "notes_on_the_results": {"notes": ["The free electrons' plasma energy is 2.85 eV (3.1 across c and 2.2 along c). The plasmon is given for light polarised across c, where the crystal conducts best. That polarisation's ε₁ first rises through zero at 4.96 eV, but with an ε₂ of 4.6 that is too damped to count as a plasmon. With such a loss a zero counts only if its width is under a fifth of its energy, and this one's width is 1.55 eV. The lowest zero that is sharp, or has little loss, is the plasmon at 11.58 eV.", "Up to 8 eV, the mean ε₂ of the transitions between bands has a local peak of 7.0 at 5.2 eV. For light polarised across c, the ε₂ of the transitions between bands is already over 1 at 0.3 eV, the lowest energy that is looked at, so no onset is given. A clear window, in which it stays under 1 just above the plasmon, is looked for only where the plasmon lies under 5 eV.", "At 633 nm, by axis, ε is −8.1 + 16i across c and 0.12 + 16i along c. Depending on the polarisation, it reflects 62% across c and 50% along c, a contrast of 12 points.", "The absorption of a small sphere of it in water has no strong, clear peak between 0.5 and 5 eV, but rises to 65 μm² per μm³ by 5 eV. The sphere's plasmon needs ε₁ near −3.5 and a small ε₂.", "From 3.16 eV to 3.73 eV, ε₁ is negative for one polarisation and positive for another, and that is the widest of several such stretches. But to count as hyperbolic it has to be larger in size than ε₂ in both, and no such range is 0.05 eV wide. Within that stretch it comes nearest at 3.52 eV, where ε is −2.5 + 6.0i across c and 3.1 + 8.1i along c.", "The remaining notes are on the crystal's structure and ground state.", "Another structure of this formula, one from Alexandria in space group Immm, lies 65 meV per atom below the crystal."]}, "run_times": {"this_property": ["r²SCAN single point with independent-particle optics (10 atoms, 192 k-points, 96-point k-mesh for the optics, 197 bands, k·p interpolation between the k-points): 2.3 min on 4 vCPUs (Intel Xeon)."]}}